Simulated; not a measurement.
{"material": "amorphous Ta₉₄Hf₆ oxide", "family": "amorphous high-κ oxides", "design": {"base": "Ta", "second": "Hf", "second_percent": 6, "third": null, "third_percent": 0, "fourth": null, "fourth_percent": 0, "nitrogen": 0}, "nominal_atomic_percent": {"Hf": 1.73, "O": 71.18, "Ta": 27.09}, "method": "The learned potential PET-MAD-S 1.6 cooled 6 melts of about 98 atoms (starting temperature 4200 to 4500 K) at 92 to 99 K/ps, with its pressure corrected to DFT's, to 45% of their starting temperature, and then to 300 K in a few ps. r²SCAN+rVV10 then relaxed each glass's atoms and volume at 0 K. Springs kept the hot anions from pairing. So fast a quench leaves more disorder than a real glass has, and the composition may really crystallise or unmix. VASP then calculated the cells in r²SCAN+rVV10 at one k-point, without spin. A learned potential proposes how the ions follow a strain or a field, and directions in which it slides are pinned. That can leave one cell's modulus a fifth too high. The moduli are Voigt's averages, an upper bound. Neighbours are counted within 1.32 times the cation's usual distance to its three nearest anions, and their means are over the cations. The mean bond length averages each kind of bond's median. The formation energy is from the elements' crystals and molecules, with no correction. The electrons' responses are plain r²SCAN's. The spectrum is of independent electrons on a finer mesh, with the empty bands raised by HSE06's shift. Tauc's line is fitted where α is 30,000 to 200,000 per cm, and no gap is given where it ends well below the cells' lowest transitions. The index is at 633 nm, from ε∞ in a finite field, with that spectrum's dispersion.", "check_against_measurements": {"summary": "Against measurements on dense films and bulk glasses of oxides and oxynitrides, this method's mean error, and its root-mean-square error in a change, were: density 1% low and 5% (45 cases); Young's modulus 18% low and 21% (29 cases); index 1% high and 3% (34 cases); dielectric constant κ 3% low and 37% (76 cases); Tauc gap 13% low and 23% (31 cases, and 1 with no value). Over amorphous materials of all sorts, they were 1% high and 2% for 50 bond lengths, and 1% high and 13% for 53 coordination numbers. No formation energy or thermal conductivity was compared.", "properties": {"density": {"bar": "met", "least_change_taken_as_resolved": "12%"}, "Young's modulus": {"bar": "missed, with an error in a change of 21% (23% among films), against a bar of 11% and 64% for predicting no change", "least_change_taken_as_resolved": "26%"}, "refractive index": {"bar": "missed, with an error in a change of 4.1% among films, against a bar of 3.5% and 19% for predicting no change", "least_change_taken_as_resolved": "7%"}, "dielectric constant κ": {"bar": "missed, with an error in a change of 37% (45% among films), against a bar of 15% and 90% for predicting no change", "least_change_taken_as_resolved": "57%"}, "Tauc gap": {"bar": "missed, with an error in a change of 23%, against a bar of 9% and 39% for predicting no change", "least_change_taken_as_resolved": "26%"}, "mean bond length": {"bar": "missed, with an error in a change of 2.7% among films, against a bar of 2% and 22% for predicting no change", "least_change_taken_as_resolved": "4%"}, "mean coordination number": {"bar": "missed, with an error in a change of 13% (15% among films), against a bar of 10% and 69% for predicting no change", "least_change_taken_as_resolved": "17%"}}}, "density_g_per_cm3": {"mean": 7.546, "standard_error": 0.076, "cells": 6}, "youngs_modulus_gpa": {"mean": 96.822, "standard_error": 6.351, "cells": 5}, "refractive_index": {"mean": 2.106, "standard_error": 0.017, "cells": 4}, "static_dielectric_constant": {"mean": 20.155, "standard_error": 1.141, "cells": 4}, "tauc_gap_ev": {"mean": 4.668, "standard_error": 0.059, "cells": 4}, "mean_coordination": {"mean": 5.718, "standard_error": 0.036, "cells": 6}, "mean_bond_length_angstrom": {"mean": 1.972, "standard_error": 0.003, "cells": 6}, "formation_energy_ev_per_atom": {"mean": -3.053, "standard_error": 0.007, "cells": 6}, "neighbours": {"Hf": {"O": {"number": 6.0, "median_distance_angstrom": 2.075}}, "O": {"Hf": {"number": 0.143, "median_distance_angstrom": 2.075}, "Ta": {"number": 2.171, "median_distance_angstrom": 1.965}}, "Ta": {"O": {"number": 5.7, "median_distance_angstrom": 1.965}}}, "spectrum": {"note": "Near and below the gap it includes the defect states that so fast a quench leaves.", "photon_energy_ev": [3.7, 4.2, 4.7, 5.2, 5.7, 6.2, 6.7, 7.2, 7.7], "epsilon_2": [0.0, 0.0, 0.065, 0.948, 3.048, 5.098, 5.695, 5.508, 5.037]}, "notes_on_the_results": {"remarks": ["Cell 1 gave no elastic constants. They came out unstable, which this method's noise can cause.", "HSE06's highest filled and lowest empty levels at Γ, which may be a defect's, lie 4.92, 4.45, 4.53, 4.36 eV apart in the cells. It puts the six levels on each side of the gap 1.05 eV further apart, on average, than r²SCAN does.", "Tauc's line is fitted to the cells' mean r²SCAN spectrum of independent electrons, raised by that much, where α is 30,000 to 200,000 cm⁻¹. α first reaches 10,000 cm⁻¹ at 4.80 eV and 100,000 cm⁻¹ at 5.25 eV.", "The cells' own indices are 2.058, 2.133, 2.104, 2.127, and those cells' mean density is 7.577 g/cm³."]}, "run_times": ["melt and quench on the learned potential PET-MAD-S 1.6 (with VASP's single points, to correct its pressure), 6 runs (97 to 101 atoms): 2,884 to 8,053 s each on 4 vCPUs (AMD EPYC, Intel Xeon).", "r²SCAN+rVV10 relaxation in VASP, 6 runs (97 to 101 atoms): 621 to 2,046 s each on 16 vCPUs (AMD EPYC, Intel Xeon).", "r²SCAN response to a field in VASP, 4 runs (97 to 101 atoms): 1,898 to 3,683 s each on 16 vCPUs (AMD EPYC).", "r²SCAN+rVV10 force constants in VASP, 4 runs (97 to 101 atoms): 384 to 795 s each on 16 vCPUs (AMD EPYC).", "r²SCAN+rVV10 elastic constants in VASP, with no result: 801 s on 16 vCPUs (Intel Xeon).", "HSE06 levels in VASP, 4 runs (97 to 101 atoms): 240 to 319 s each on 16 vCPUs (AMD EPYC, Intel Xeon).", "r²SCAN optical spectrum in VASP, 4 runs (97 to 101 atoms): 452 to 1,069 s each on 16 vCPUs (AMD EPYC, Intel Xeon).", "r²SCAN+rVV10 elastic constants in VASP, 5 runs (97 to 101 atoms): 909 to 1,598 s each on 16 vCPUs (AMD EPYC)."]}